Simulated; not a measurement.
{"formula": "BiI3", "space_group": "R-3", "property": "relaxed structure and ground state", "method": {"name": "LDA", "program": "dft", "in_general": "The crystal is relaxed with density functional theory in a plane-wave PAW code, using LDA, the local density approximation, with spin. DFT starts from a learned potential's guess (PET-MAD or PET-OMat) where that lies near the starting structure, and from the starting structure too where the guess goes far. A few collinear magnetic orders are tried wherever a moment survives, and the relaxation keeps the starting symmetry unless such an order lowers it. All this is at 0 K, for perfectly ordered crystals, without zero-point energy, spin–orbit coupling, a Hubbard U or long-range dispersion forces.", "caveats": ["Spin–orbit coupling, which is left out, may narrow this gap. In our tests on 266 insulators with bismuth, pooled over methods from PBE and r²SCAN to hybrids and G₀W₀, it took 0.45 eV off the gap in the median, and up to 1.7.", "Its PAW files were made for PBE, and in tests two programs' LDA formation energies typically differed by 0.01 eV per atom, and by 0.02 in oxides."]}, "structure": {"cell": {"a": 7.408, "c": 20.034}, "sites": [["Bi", "6c", 0, 0, 0.1662], ["I", "18f", 0, 0.3361, 0.9227]], "relaxed_in": "LDA", "starting_structure": "a measured one from the Crystallography Open Database", "before_relaxation": {"space_group": "R-3", "cell": {"a": 7.516, "c": 20.718}, "sites": [["Bi", "6c", 0, 0, 0.1667], ["I", "18f", 0.002, 0.3415, 0.9195]]}}, "values": {"volume_Å3_per_atom": 39.67, "density_g_per_cm3": 6.17, "formation_energy_eV_per_atom": -0.42, "band_gap_eV": 2.22, "least_direct_gap_eV": 2.22, "magnetic_order": "none"}, "measured": ["Measured at an unlisted temperature: a = 7.516 Å and c = 20.718 Å (Zeitschrift für Kristallographie 123, 67, 1966; COD 8104287). The relaxed volume is 6.1% smaller. In the measured cell, the relaxed fractional coordinates put every atom within 0.08 Å of its measured place."], "notes_on_the_results": {"notes": ["Relaxed BiI₃: space group R-3, 8 atoms in the primitive cell, 39.67 Å³ per atom, 6.17 g/cm³", "Neighbours: Bi has 6 I (3 at 3.05 and 3 at 3.06 Å) [BiI₆ octahedron]. I has 2 Bi at 3.05 and 3.06 Å (89° apart).", "The strongest bonds, judged by their lengths, form layers, and the shortest contact between those is I–I at 3.94 Å.", "Formation energy: −0.420 eV per atom, from rhombohedral Bi (space group R-3m) and solid I₂ (space group Cmce).", "Magnetism: no moments survive from a start with parallel spins.", "Band gap (LDA): 2.22 eV, direct, at a point near k = (0, 0, 0.92). The valence bands are as high at a point near k = (0.07, 0.06, 0.84), to within 0.01 eV. Spin–orbit coupling, which is left out, may narrow this gap. In our tests on 266 insulators with bismuth, pooled over methods from PBE and r²SCAN to hybrids and G₀W₀, it took 0.45 eV off the gap in the median, and up to 1.7. Here k is in the reciprocal axes of the conventional cell."]}, "run_times": {"this_calculation": ["LDA single point (8 atoms, 3×3×3 k-mesh, spin-polarised): 5 s on 4 vCPUs (AMD EPYC).", "LDA relaxation, 2 runs (8 atoms): 11 s (3×3×3 k-mesh, 6 steps) and 15 s (5×5×5 k-mesh, 5 steps) on 4 vCPUs (AMD EPYC).", "LDA single point with band energies, 5 runs (8 atoms, 3×3×3 k-mesh): from 4 s (bands at 15 k-points) to 19 s (bands at 47 k-points) on 4 vCPUs (AMD EPYC), summing to 44 s.", "Together these used 5.0 vCPU-minutes."]}}